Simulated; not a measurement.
{"formula": "Sr3SnO", "space_group": "Pm-3m", "property": "band gap", "method": {"name": "HSE06, without phonons or spin–orbit coupling, but for the values that name the coupling", "program": "dft"}, "notes": ["The change that spin–orbit coupling makes to the gap is from HSE06 made self-consistent with it.", "In our tests on 16 gaps under 4 eV, HSE06 with the coupling was 0.2 eV narrower than measured on average, and it can be 1 eV narrower in an ionic crystal."], "caution": "Some of these results are doubtful; see the notes after them.", "values": {"band_gap_eV": 0.16, "gap_type": "direct", "valence_top_at": "Γ", "conduction_bottom_at": "Γ", "least_direct_gap_eV": 0.16, "band_gap_with_spin_orbit_eV": 0.0}, "structure": {"cell": {"a": 5.122}, "sites": [["Sr", "3c", 0, 0.5, 0.5], ["Sn", "1a", 0, 0, 0], ["O", "1b", 0.5, 0.5, 0.5]], "relaxed_in": "r²SCAN+rVV10", "starting_structure": "a guess, made by putting other elements into a known structure and scaling its cell"}, "ground_state": {"method": "r²SCAN+rVV10", "program": "dft", "energy_above_hull_meV_per_atom": 0, "band_gap_eV": 0.0, "band_gap_with_spin_orbit_eV": 0.0, "magnetic_order": "none"}, "notes_on_the_results": {"notes": ["With the coupling, any gap is under 0.05 eV.", "The remaining notes are on the crystal's structure and ground state.", "The crystal's relaxation began in space group Pnma with 20 atoms in the primitive cell, and ended within 0.03 Å of the higher symmetry of space group Pm-3m.", "The ground state's bands, in r²SCAN+rVV10, touch or overlap only slightly, and that functional can close a real gap."], "on_the_method": {"known_error": "In our tests on 27 semiconductors to which it gave under 1 eV, HSE06 missed the measured gap by 0.2 eV on average."}}, "run_times": {"this_property": ["HSE06 single point (5 atoms, 108 k-points): 9 s on 16 vCPUs (Intel Xeon).", "HSE06 single point with band energies, 3 runs (5 atoms, 108 k-points, bands at 2 k-points): 17 to 22 s each on 16 vCPUs (Intel Xeon), summing to 57 s.", "HSE06+SOC single point with band energies (5 atoms, 108 k-points, bands at 1 k-point): 73 s on 16 vCPUs (Intel Xeon).", "Together these used 37 vCPU-minutes."]}}